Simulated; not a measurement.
{"series": "on bare GaN(10-10): TiL₄ dissociates at its bond to L", "what_changes": "the ligand L", "about": "These values are gathered from the members' own records, and the series may have further members that aren't given here. A pair of members is compared in the methods that have both. The methods disagree on it if two put it in opposite orders, each by more than any stated margin, and it's otherwise too close to tell if one is within that margin. Signs are counted likewise. A percentage is null where the mean size is within the margin. Agreement between methods doesn't show that they're right.", "quantities": [{"quantity": "the saddle's energy from the gas, in eV", "methods_and_checks": ["Plane-wave PAW DFT on slabs in VASP 6.6.1, with no zero-point terms. A learned potential proposed the structures, r²SCAN+rVV10 converged them, and any other method is a single point on those. This sort of step missed our check against measurements. Against 2 measured activation energies of water's and methanol's sticking on Si(001), with zero-point terms added, r²SCAN+rVV10 was off by 0.45 eV on average (123% of their mean size), and too low in each. On the same structures the error was 0.27 eV (74%) in HSE06-D3(BJ), 0.33 eV (92%) in rev-vdW-DF2, 0.15 eV (40%) in RPBE. An apparent activation energy of sticking is only a rough measure of the saddle's energy from the gas. No precursor was checked. These checks, and any counts of repeated searches, are from calculations in our DFT code, another code. On our DFT code's structures for 81 cases, VASP's barriers and energies differed from that code's by a mean 0.016 eV in r²SCAN+rVV10 (1.4% of their mean size), by 0.009 eV or less in HSE06-D3(BJ) and RPBE (under 1%), and by 0.031 eV in rev-vdW-DF2 (3%). In the 38 quickest of 64 cases that were repeated whole, r²SCAN+rVV10's values differed by a median 0.013 eV (1%). But three of those searches ended with another path or site, and had values up to fourfold, or 1.5 eV, apart. RPBE has no dispersion term, so can put a state that dispersion binds, as it does a large adsorbed molecule, far too high. The methods' agreement is therefore also counted without it."], "members": [{"member": "Cl", "note": "Its own record lists a doubt. Its path starts with one bond already parted, for which no saddle was located.", "r²SCAN+rVV10": -3.24, "HSE06-D3(BJ)": -3.53, "rev-vdW-DF2": -2.79, "RPBE": -1.3}, {"member": "NMe₂", "note": "Its own record lists a doubt. Its path starts with one bond already parted, for which no saddle was located. Its saddle is very loose, or another motion's.", "r²SCAN+rVV10": -3.95, "HSE06-D3(BJ)": -4.09, "rev-vdW-DF2": -3.39, "RPBE": -0.4}], "agreement": {"margin": 0.03, "all methods but RPBE": {"on_each_member's_sign": {"agree": 2, "disagree": 0}, "on_each_pair's_order": {"agree": 1, "disagree": 0}}, "all methods": {"on_each_member's_sign": {"agree": 2, "disagree": 0}, "on_each_pair's_order": {"agree": 0, "disagree": 1}}, "HSE06-D3(BJ) against r²SCAN+rVV10": {"on_each_member's_sign": {"agree": 2, "disagree": 0}, "on_each_pair's_order": {"agree": 1, "disagree": 0}, "mean_difference": -0.215, "mean_absolute_difference_as_percent_of_the_mean_size": 6.0, "mean_absolute_difference_in_changes_between_members_as_percent_of_their_mean_size": 21.1}, "rev-vdW-DF2 against r²SCAN+rVV10": {"on_each_member's_sign": {"agree": 2, "disagree": 0}, "on_each_pair's_order": {"agree": 1, "disagree": 0}, "mean_difference": 0.505, "mean_absolute_difference_as_percent_of_the_mean_size": 14.0, "mean_absolute_difference_in_changes_between_members_as_percent_of_their_mean_size": 15.5}, "RPBE against r²SCAN+rVV10": {"on_each_member's_sign": {"agree": 2, "disagree": 0}, "on_each_pair's_order": {"agree": 0, "disagree": 1}, "mean_difference": 2.75, "mean_absolute_difference_as_percent_of_the_mean_size": 76.4, "mean_absolute_difference_in_changes_between_members_as_percent_of_their_mean_size": 226.8}}}, {"quantity": "the reaction energy, in eV", "methods_and_checks": ["Plane-wave PAW DFT on slabs in VASP 6.6.1, with no zero-point terms. A learned potential proposed the structures, r²SCAN+rVV10 converged them, and any other method is a single point on those. This sort of step missed our check against measurements. Against 2 measured activation energies of water's and methanol's sticking on Si(001), with zero-point terms added, r²SCAN+rVV10 was off by 0.45 eV on average (123% of their mean size), and too low in each. On the same structures the error was 0.27 eV (74%) in HSE06-D3(BJ), 0.33 eV (92%) in rev-vdW-DF2, 0.15 eV (40%) in RPBE. An apparent activation energy of sticking is only a rough measure of the saddle's energy from the gas. No precursor was checked. These checks, and any counts of repeated searches, are from calculations in our DFT code, another code. On our DFT code's structures for 81 cases, VASP's barriers and energies differed from that code's by a mean 0.016 eV in r²SCAN+rVV10 (1.4% of their mean size), by 0.009 eV or less in HSE06-D3(BJ) and RPBE (under 1%), and by 0.031 eV in rev-vdW-DF2 (3%). In the 38 quickest of 64 cases that were repeated whole, r²SCAN+rVV10's values differed by a median 0.013 eV (1%). But three of those searches ended with another path or site, and had values up to fourfold, or 1.5 eV, apart. RPBE has no dispersion term, so can put a state that dispersion binds, as it does a large adsorbed molecule, far too high. The methods' agreement is therefore also counted without it."], "members": [{"member": "Cl", "note": "Its own record lists a doubt.", "r²SCAN+rVV10": -3.52, "HSE06-D3(BJ)": -3.82, "rev-vdW-DF2": -3.07, "RPBE": -1.55}, {"member": "NMe₂", "note": "Its own record lists a doubt.", "r²SCAN+rVV10": -4.31, "HSE06-D3(BJ)": -4.33, "rev-vdW-DF2": -3.75, "RPBE": -0.68}], "agreement": {"margin": 0.03, "all methods but RPBE": {"on_each_member's_sign": {"agree": 2, "disagree": 0}, "on_each_pair's_order": {"agree": 1, "disagree": 0}}, "all methods": {"on_each_member's_sign": {"agree": 2, "disagree": 0}, "on_each_pair's_order": {"agree": 0, "disagree": 1}}, "HSE06-D3(BJ) against r²SCAN+rVV10": {"on_each_member's_sign": {"agree": 2, "disagree": 0}, "on_each_pair's_order": {"agree": 1, "disagree": 0}, "mean_difference": -0.16, "mean_absolute_difference_as_percent_of_the_mean_size": 4.1, "mean_absolute_difference_in_changes_between_members_as_percent_of_their_mean_size": 35.4}, "rev-vdW-DF2 against r²SCAN+rVV10": {"on_each_member's_sign": {"agree": 2, "disagree": 0}, "on_each_pair's_order": {"agree": 1, "disagree": 0}, "mean_difference": 0.505, "mean_absolute_difference_as_percent_of_the_mean_size": 12.9, "mean_absolute_difference_in_changes_between_members_as_percent_of_their_mean_size": 13.9}, "RPBE against r²SCAN+rVV10": {"on_each_member's_sign": {"agree": 2, "disagree": 0}, "on_each_pair's_order": {"agree": 0, "disagree": 1}, "mean_difference": 2.8, "mean_absolute_difference_as_percent_of_the_mean_size": 71.5, "mean_absolute_difference_in_changes_between_members_as_percent_of_their_mean_size": 210.1}}}]}